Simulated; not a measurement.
{"formula": "Mg2Pd3Zn4", "space_group": "C2/m", "property": "optical response and colour of a metal", "method": {"name": "r²SCAN", "program": "dft", "known_error": "In our tests on 21 metals, its reflectance near 633 nm missed the measured one by 4 percentage points in the median, but by 19 to 28 in copper, TiN and AuAl₂, and in an earlier test by 38 in VN."}, "notes": ["The spectrum is that of independent particles, without local fields or spin–orbit coupling. The free electrons' damping isn't calculated, but taken as 0.1 eV. The transitions between bands are smeared by 0.1 eV, and their lifetimes, which would smooth peaks and dips, are left out.", "A reflectance is a flat surface's at normal incidence, and the colour is that of its mirror reflection in daylight. They and ε are means over polarisations. The film is free-standing and has that mean ε, and the sunlight is AM1.5G. The sphere is far smaller than the wavelength, and a value for a range is a mean over photon energy.", "The lowest plasmon is taken as the first energy at which ε₁ rises through zero with an ε₂ under 2, or under 5 if that zero is sharp. The strongest peak of energy loss can lie far higher. Over 8 eV ε₁ often grazes zero, so the plasmon can be many eV wide, and another zero could have counted. Its energy hasn't been tested against measurement."], "structure": {"cell": {"a": 9.07, "b": 3.902, "c": 8.212, "beta": 113.64}, "sites": [["Mg", "4i", 0.3368, 0, 0.772], ["Pd", "2a", 0, 0, 0], ["Pd", "4i", 0.331, 0, 0.4304], ["Zn", "4i", 0.0073, 0, 0.346], ["Zn", "4i", 0.3306, 0, 0.1092]], "relaxed_in": "r²SCAN", "starting_structure": "a calculated one from the Alexandria database"}, "values": {"unscreened_plasma_energy_of_free_electrons_eV": 6.27, "least_unscreened_plasma_energy_over_polarisations_eV": 5.83, "polarisation_of_plasmon_and_onset": "in the direction in which the crystal conducts best", "lowest_plasmon_eV": 11.39, "interband_onset_eV": null, "reflectance_percent": {"450 nm": 55, "550 nm": 60, "633 nm": 69, "650 nm": 70}, "permittivity_at_633_nm": {"ε1": -10, "ε2": 12}, "interband_ε2": {"0.5 eV": 94, "0.75 eV": 45, "1 eV": 29, "1.25 eV": 21, "1.5 eV": 18, "2 eV": 11, "3 eV": 9.4, "5 eV": 5.9}, "plasmonic_quality_−ε1/ε2_at_633_nm": 0.87, "colour_CIELAB": {"L*": 83, "a*": 4, "b*": 6, "C*": 7}, "sunlight_absorbed_by_an_opaque_piece_percent": 29, "daylight_through_a_10_nm_film_percent": 33, "width_of_hyperbolic_range_eV": 0.0, "absorption_of_a_small_sphere_in_water_um2_per_um3": {"400 to 700 nm": 22, "700 to 1350 nm": 3.9}, "mean_interband_ε2_from_800_to_2500_nm": 36}, "ground_state": {"method": "r²SCAN", "program": "dft", "energy_above_hull_meV_per_atom": 43, "magnetic_order": "none"}, "notes_on_the_results": {"notes": ["The free electrons' plasma energy is 6.27 eV (6.6 along b, 6.4 nearly perpendicular to the ab plane and 5.8 at 4° from a). The plasmon is given for light polarised in the direction in which the crystal conducts best. With the transitions between bands, the lowest plasmon lies at 11.39 eV, where that polarisation's ε₁ rises through zero and ε₂, with the free electrons' part, is 1.8.", "For light polarised in the direction in which the crystal conducts best, the ε₂ of the transitions between bands is already over 1 at 0.3 eV, the lowest energy that is looked at, so no onset is given. A clear window, in which it stays under 1 just above the plasmon, is looked for only where the plasmon lies under 5 eV.", "At 633 nm, by axis, ε is −14 + 11i along b, −14 + 8.3i nearly perpendicular to the ab plane and −3.6 + 17i at 6° from a. Depending on the polarisation, the reflectance runs from 55 to 78%, a contrast of 22 points by the unrounded values.", "The absorption of a small sphere of it in water has no strong, clear peak between 0.5 and 5 eV, but rises to 91 μm² per μm³ by 5 eV. The sphere's plasmon needs ε₁ near −3.5 and a small ε₂."]}, "run_times": {"this_property": ["r²SCAN single point with independent-particle optics (9 atoms, 480 k-points, 240-point k-mesh for the optics, 120 bands, k·p interpolation between the k-points): 2.2 min on 4 vCPUs (AMD EPYC)."]}}